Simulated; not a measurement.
{"formula": "RbIO2F2", "space_group": "Pca2_1", "property": "spin–orbit splittings at the band edges", "method": {"name": "r²SCAN with spin–orbit coupling", "program": "dft", "known_error": "In our tests on 11 semiconductors with no atom heavier than tellurium, r²SCAN's split-off energies were typically 5% under the measured ones (in Carrier and Wei, arXiv:cond-mat/0403409), while its gaps are usually too narrow, and its spin splittings have had only one test against measurement (Sakano et al., arXiv:1205.3005)."}, "notes": ["The bands, and so the gap, were made self-consistent with spin–orbit coupling, with no atom moved.", "Coordinates of k are in the reciprocal axes of the conventional cell.", "The remaining notes are on the crystal's structure and ground state.", "The gap of a halide in r²SCAN is typically 25 to 35% too narrow, by our tests.", "With spin–orbit coupling a gap in r²SCAN is usually too narrow, so it needn't be nearer the real one than the gap without."], "structure": {"cell": {"a": 8.529, "b": 6.189, "c": 8.615}, "sites": [["Rb", "4a", 0.2096, 0.0343, 0], ["I", "4a", 0.0046, 0.4452, 0.2792], ["O", "4a", 0.034, 0.6335, 0.9747], ["O", "4a", 0.2028, 0.3569, 0.2571], ["F", "4a", 0.0692, 0.852, 0.7052], ["F", "4a", 0.0725, 0.7412, 0.3491]], "relaxed_in": "r²SCAN", "starting_structure": "a calculated one from the Materials Project"}, "values": {"r²SCAN_gap_without_the_coupling_eV": 4.75, "r²SCAN_gap_with_the_coupling_eV": 4.52, "valence_top_at": "near k = (0.25, 0.42, 0)", "conduction_bottom_at": "near k = (0.04, 0.5, 0)", "valence_spin_splitting_meV": 27, "conduction_spin_splitting_meV": 8, "conduction_spin_splitting_coefficient_α_eV_Å": 0.14}, "ground_state": {"method": "r²SCAN", "program": "dft", "energy_above_hull_meV_per_atom": 0, "magnetic_order": "none"}, "notes_on_the_results": {"notes": ["Without the coupling, neither edge is a threefold level that lies clear of the other bands, so no split-off energy is given.", "Spins at the valence edge: the band's two branches lie 27 meV apart, with their spins roughly along [0 1 0]. The edge is a valley away from the k-points at which time reversal makes them meet, so it has no linear coefficient. Of such points the band comes nearest to the edge at the zone-boundary point k = (0, 0.5, 0), 31 meV lower, near which its branches part by 2αk, with α of 0.12 eV Å along [1 0 0] and next to nothing across it.", "Spins at the conduction edge: the band's two branches lie 8.2 meV apart. The edge lies 0.031 Å⁻¹ from the zone-boundary point k = (0, 0.5, 0), where time reversal makes them meet, and under 1 meV lower than the band there. Near that point they part by 2αk, with a linear coefficient α of 0.14 eV Å along [1 0 0] and next to nothing across it. The spins keep mostly to one axis, along [1 0 0]. Their component along it makes up 99% of their squared length, with each direction of k weighted by its splitting squared. But the spin–orbit field that splits the branches keeps less to one axis than the spins do, since they follow it more fully along some axes than along others. The field's share, which is the largest α² over the sum of α² along α's three principal axes, is 93%, and counts as the overall share. Rashba's pattern makes up 58% of the spins' squared length, with the same weights."]}, "run_times": {"this_property": ["r²SCAN+SOC single point with band energies (24 atoms, 24 k-points, with a search for the band edges over many further k-points): 2.8 min on 16 vCPUs (AMD EPYC)."]}}